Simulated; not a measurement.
{"formula": "Cu2BeGeS4", "space_group": "I-42m", "property": "large polarons", "method": {"name": "r²SCAN, by Fröhlich's model and Feynman's solution of it, from the band masses, the Born charges and the vibrations at Γ", "program": "dft", "known_error": "In our tests on six simple semiconductors and halides, the electrons' coupling lay within 20% of the value that follows from measurements in five (listed by Devreese, arXiv:cond-mat/0004497) and was half of it in CuCl (whose measured phonon we took from memory), and holes, edges of d or f bands and compounds of Pb, Bi or Po weren't tested."}, "notes": ["Masses are in electron masses, at the polar phonons' energy from each band edge, and α is the Fröhlich coupling. The model leaves out short-range forces, which can trap a carrier whatever its α.", "Here k is in the reciprocal vectors of the cell that is given.", "The remaining notes are on the crystal's structure and ground state.", "r²SCAN puts Cu's and Ag's filled d levels too high, so such a compound's gap is typically 0.6 to 1.1 eV too narrow, and can close."], "caution": "Some of these results are doubtful; see the notes after them.", "structure": {"cell": {"a": 5.072, "c": 10.663}, "sites": [["Cu", "4d", 0, 0.5, 0.25], ["Be", "2a", 0, 0, 0], ["Ge", "2b", 0, 0, 0.5], ["S", "8i", 0.2398, 0.2398, 0.1198]], "relaxed_in": "r²SCAN", "starting_structure": "a calculated one, made by putting other elements into a structure from the Materials Project or the Crystallography Open Database and relaxing it with the learned potential PET-OMat"}, "values": {"electron_frohlich_coupling": 0.296, "electron_polaron_binding_meV": 15, "electron_polaron_mass_m_e": 0.46, "hole_frohlich_coupling": 0.379, "hole_polaron_binding_meV": 19, "hole_polaron_mass_m_e": 0.74, "mean_longitudinal_polar_phonon_meV": 50}, "ground_state": {"method": "r²SCAN", "program": "dft", "energy_above_hull_meV_per_atom": 26, "magnetic_order": "none"}, "notes_on_the_results": {"notes": ["ε∞ is 7.87 and ε₀ is 9.98, and 1/ε∞ − 1/ε₀, as a mean over directions, is 0.0270. The longitudinal polar modes that screen most lie between 32 and 68 meV.", "Electrons, at the zone-boundary point k = (0.5, 0.5, 0): the conductivity mass is 0.44, and α uses ⟨√m⟩² = 0.46. Summed over the polar modes, α is 0.30, and with a mean phonon of 50 meV the length √(ħ/2mω) is 12.9 Å. The polaron is bound by 14.8 meV, and its mass is 0.46. With the band's anisotropy, the coupling is taken to add to the polaron's mass as α = 0.33 would in a round band. Another valley at Γ, 0.07 eV further from the gap, is left out.", "Holes, at Γ: the conductivity mass is 0.69, and α uses ⟨√m⟩² = 0.69, over 2 bands. Summed over the polar modes, α is 0.38, and with a mean phonon of 50 meV the length √(ħ/2mω) is 10.5 Å. The polaron is bound by 19.0 meV, and its mass is 0.74. By direction and band, the masses run from about 0.22 to 4.0 or more, so one mass stands for them only roughly.", "With so narrow a calculated gap, ε∞ and a light band's mass can be far off, and the polarons' values with them."]}, "run_times": {"this_property": ["r²SCAN DFPT Γ-point phonons, permittivity and Born charges with their ground state (8 atoms, 288 k-points, further k-points of its own for the field's response): 40 s on 16 vCPUs (AMD EPYC).", "r²SCAN single point with band energies, 4 runs (8 atoms, 144 k-points): from 8 s (bands at 3 k-points) to 12 s (bands at 49 k-points) on 4 vCPUs (AMD EPYC), summing to 39 s.", "Together these used 13 vCPU-minutes."]}}